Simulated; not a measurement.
{"formula": "Fe2MoO4", "space_group": "C2/m", "property": "refractive index and optical absorption", "method": {"name": "r²SCAN+U by independent particles, moved to HSE06's gap, without excitons, local fields, phonons or spin–orbit coupling", "program": "dft", "known_error": "We have no test on magnets, and in our tests on 54 other crystals with direct gaps over 1.2 eV, it missed the refractive index measured below the gap by 3% on average."}, "notes": ["Those differ slightly, which adds to the error of any difference between the runs, and can by itself fail a check.", "In a magnet one shift for all transitions is crude, and those within an ion's own shell, which colour many such crystals, are missing.", "The onsets share the error of HSE06's gap. In our tests on 44 magnetic insulators of 3d metals, HSE06 missed the measured gap, mostly an edge of absorption, by 0.7 eV on average, and was usually too wide.", "Coordinates of k are in the reciprocal axes of the conventional cell.", "The remaining notes are on the crystal's structure and ground state.", "The gap in r²SCAN+U may be too narrow, but a U on Mo or W can also open a gap in a crystal that is really a metal.", "r²SCAN+U can choose the wrong magnetic order, or give one to a crystal that really has none.", "With a U, an order of the d orbitals can distort a crystal far more than it really does."], "caution": "Some of these results are doubtful; see the notes after them.", "structure": {"cell": {"a": 10.593, "b": 6.087, "c": 6.045, "beta": 124.78}, "sites": [["Fe", "4e", 0.25, 0.25, 0], ["Fe", "4i", 0.3687, 0, 0.6228], ["Mo", "2a", 0, 0, 0], ["Mo", "2c", 0, 0, 0.5], ["O", "4i", 0.2423, 0, 0.246], ["O", "4i", 0.2463, 0, 0.7636], ["O", "8j", 0.0004, 0.2471, 0.7531]], "relaxed_in": "r²SCAN+U (U = 2.5 eV on Fe and 2.7 eV on Mo)", "starting_structure": "a calculated one from the Materials Project"}, "values": {"refractive_index_at_long_wavelengths": 2.42, "electronic_permittivity": 5.85, "refractive_index_at_589_nm": 2.88, "refractive_index_at_589_nm_by_polarisation": {"at 23° from a": 2.68, "along b": 2.8, "at 57° from c": 3.16}, "birefringence_at_long_wavelengths": 0.194, "birefringence_at_589_nm": 0.476, "abbe_number": null, "onset_of_direct_absorption_at_1_per_μm_eV": 1.79, "onset_above_band_gap_eV": 0.04, "onset_of_direct_absorption_at_10_per_μm_eV": 2.15, "direct_absorption_at_589_nm_per_μm": 8.2, "efficiency_of_an_ideal_solar_cell_0.5_μm_thick_by_direct_absorption_percent": 26.5}, "ground_state": {"method": "r²SCAN+U", "program": "dft", "energy_above_hull_meV_per_atom": 0, "magnetic_order": "ferrimagnetic", "kind_of_order_is_decided_in_this_method": false}, "notes_on_the_results": {"notes": ["Every transition is moved up by 0.10 eV, which makes the least direct gap 1.75 eV, as in HSE06. That is also its band gap.", "The transition across r²SCAN+U's least direct gap, at the zone-boundary point k = (0, 0, 0.5), is weak: its Kane energy 2|p|²/m is 0.51 eV, as a mean over polarisations. That is summed over the 2 transitions within about 0.03 eV of the lowest. The first transition at that point whose mean Kane energy is 1 eV or more lies 2.08 eV higher.", "Some polarisation reaches 1 per μm at 1.77 eV, and at 1.98 eV all of them do, a spread of 0.21 eV. The first polarisation lies along b and the last at 11° from a, 90° apart.", "Up to 9 eV, the mean ε₂, smoothed by 0.1 eV, has peaks of 3.1 at 2.3 eV, 3.8 at 3.1 eV, 3.0 at 5.0 eV and 4.8 at 6.9 eV.", "Light of 589 nm lies above the direct gap, so the index there is the real part of a complex one, which we haven't tested and which can change fast with the wavelength. The mean index doesn't rise from 656 nm to 486, where it is 2.88 and 2.54, so it has no Abbe number.", "Sunlight (AM1.5G) offers 20.9 mA/cm² above the band gap of 1.75 eV, of which a film 500 nm thick on a mirror, with no reflection at its front, absorbs 19.8. With only the radiative loss of a perfect absorber with that gap, a film's efficiency would be 26.5%.", "HSE06 can hold up moments and open a false gap in a compound of a 4d or 5d metal that is really a metal, as many ruthenates and molybdates are.", "The remaining notes are on the crystal's structure and ground state.", "The crystal's relaxation began in space group Imma with 14 atoms in the primitive cell, and didn't keep that symmetry.", "The magnetic order is undecided, since the runs disagree on how the lowest states rank.", "A U works against bonds between atoms of Mo or W, and favours moments in their place. In this crystal, atoms of Mo or W have moments, and their polyhedra share edges or faces. Not all such neighbours really bond. But if these do, their moments, their couplings and the gap may be false, and a form with shorter bonds may be more stable. An oxide may also seem much more stable than it is: of 36 with such moments, the U lowered the energy above the hull in 28, and by over 100 meV per atom in 11."]}, "run_times": {"this_property": ["HSE06 single point with band energies (14 atoms, 48 k-points, bands at 6 k-points, spin-polarised): 59 s on 16 vCPUs (AMD EPYC).", "PBEsol+U single point, 2 runs (14 atoms, 16 k-points, spin-polarised): 9 to 10 s each on 4 vCPUs (AMD EPYC).", "PBEsol+U search for the lowest filling of the orbitals (14 atoms, 16 k-points, spin-polarised, light settings): 31 s on 4 vCPUs (AMD EPYC).", "HSE06 single point with band energies (14 atoms, 48 k-points, bands at 6 k-points, spin-polarised): 4.0 min on 16 vCPUs (AMD EPYC).", "r²SCAN+U single point with independent-particle optics, 2 runs (14 atoms, 6×6×6 k-mesh, spin-polarised): 79 s (1 k-point for the optics, 50 empty bands) and 12 min (68 empty bands, k·p interpolation between the k-points) on 16 vCPUs (AMD EPYC).", "Together these used 4.9 vCPU-hours."]}}